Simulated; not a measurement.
{"formula": "CdZn3Se4", "space_group": "P-43m", "property": "a calculation that gave no result", "of": {"calculation": "a search for hops corrected by DFT", "settings": {"ion": "Se", "by": "vacancy", "directions": 1}}, "method": {"name": "a search for hops corrected by DFT, for the crystal as relaxed in r²SCAN", "program": "UPET 0.3.1, and the DFT code"}, "notes": ["The remaining notes are on the crystal's structure and ground state.", "The gap in r²SCAN is typically 20 to 30% too narrow, by our tests."], "caution": "The crystal's structure or ground state is in some doubt; see the notes after the results.", "structure": {"cell": {"a": 5.783}, "sites": [["Cd", "1a", 0, 0, 0], ["Zn", "3c", 0, 0.5, 0.5], ["Se", "4e", 0.2615, 0.2615, 0.2615]], "relaxed_in": "r²SCAN", "starting_structure": "a calculated one from the Materials Project"}, "ground_state": {"method": "r²SCAN", "program": "dft", "energy_above_hull_meV_per_atom": 14, "magnetic_order": "none"}, "notes_on_the_results": {"notes": ["No barrier is given for Se by vacancies, since DFT moves the vacancy's atoms so far from the learned potential's places that it may be another one. The search ran in the learned potential PET-MAD, in a supercell of 64 atoms that repeats every 11.6 Å, with the crystal's lattice held. The vacancy is made by removing Se²⁻, against a uniform background charge. As the potential relaxes it in this supercell, without DFT, the vacancy is on a single site (1 atom of Cd has moved 1.0 Å). Energies are counted from the vacancy's lowest form, and the potential's values, in the same supercell, are in brackets. Those values and all of the potential's other figures below come from structures that the potential relaxed and DFT didn't. The hop calculated in r²SCAN is one of 4.09 Å along ⟨110⟩, with its saddle at 1.25 eV (1.57). The potential's own energies, on structures that it relaxed and DFT didn't, give 1.57 eV in this supercell. Taken as they stand, DFT's give a path in all three directions at 1.25 eV. That figure fails a check, so it may be far off, and doesn't count as a value. The potential's own figures are also in doubt, since the top of a hop that may decide the barrier changes from 1.57 to 1.02 eV between supercells of 64 and 256 atoms. So large a fall of the potential's barrier probably isn't an effect of the cell's size. In 16 of 18 such falls that we tested, the saddle had slid off as it was relaxed again in the larger cell. Within one search, any second potential only recalculates the energies, with no atom moved, and its figures aren't given here.", "The remaining notes are on the crystal's structure and ground state.", "Learned potentials relaxed some other structures of this formula and put them higher, and DFT didn't calculate them, so one may still be lower."]}, "run_times": {"this_calculation": ["The learned potential PET-MAD, relaxations and nudged elastic bands for a vacancy's hops, then single points of the smaller cell in PET-OMat (63 atoms, at least 4 paths, minima and saddles relaxed again with 255 atoms): 7.4 min on 16 vCPUs (AMD EPYC).", "The learned potential PET-MAD, finite-difference Hessian to precondition DFT's steps, 2 runs (63 atoms): 46 to 47 s each on 4 vCPUs (AMD EPYC).", "r²SCAN single point, 13 runs (63 atoms, 1 k-point, charged cell): 34 to 51 s each on 4 vCPUs (AMD EPYC), summing to 8.7 min.", "Together these used 2.7 vCPU-hours."]}}